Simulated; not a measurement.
{"formula": "Nb4Mo2Ga3C3", "space_group": "C2/c", "property": "Bader charges", "method": {"name": "r²SCAN, with Bader's analysis of the density", "program": "our DFT code", "known_error": "In our tests on over 100 crystals, our DFT code's and VASP's mean charges of an element differed by 0.01 e in the median, and by about 0.3 e at most, in perchlorates, where our DFT code's match a calculation with all the electrons."}, "notes": ["A Bader charge is not an oxidation state: in a salt it's usually smaller, and in an alloy it also counts how the atoms share the space.", "Our own script averages the atoms' charges, and gives any maximum of the density on a bond between two like atoms of a non-metal or metalloid to those atoms.", "Electrons between the atoms, as in an electride, count as an atom's unless the density has a maximum there."], "structure": {"cell": {"a": 9.386, "b": 5.42, "c": 13.597, "beta": 103.36}, "sites": [["Nb", "8f", 0.1143, 0.0847, 0.0924], ["Nb", "8f", 0.2197, 0.0824, 0.4076], ["Mo", "8f", 0.0546, 0.4174, 0.9162], ["Ga", "4e", 0, 0.8892, 0.25], ["Ga", "8f", 0.1524, 0.4315, 0.2507], ["C", "4c", 0.25, 0.25, 0], ["C", "8f", 0.0844, 0.2467, 0.5]], "relaxed_in": "r²SCAN", "starting_structure": "a calculated one from the Open Quantum Materials Database"}, "values": {"mean_charges_e": {"Nb": 1.32, "Mo": 0.77, "Ga": -0.54, "C": -1.73}, "mean_basin_volumes_Å3": {"Nb": 13.5, "Mo": 14.3, "Ga": 18.2, "C": 10.4}}, "ground_state": {"method": "r²SCAN", "program": "our DFT code", "energy_above_hull_meV_per_atom": 42, "magnetic_order": "none"}, "run_times": {"this_property": ["Our DFT code, r²SCAN single point with Bader charges (24 atoms, 300 k-points): 65 s on 16 vCPUs (Intel Xeon)."]}}